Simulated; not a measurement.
{"formula": "Cs2PdCl4", "space_group": "P4/mmm", "property": "band gap", "method": {"name": "HSE06, without phonons or spin–orbit coupling, but for the values that name the coupling", "program": "dft", "known_error": "We have no test on such crystals, and in our tests on nine compounds of Pd, Pt or Ir without moments, none an oxide, fluoride or chloride, HSE06 missed the measured gap by 0.3 eV on average, either way."}, "notes": ["If this gap lies between the filled and the empty d levels of Pd, excitations within that shell can absorb light far below it."], "values": {"band_gap_eV": 3.36, "gap_type": "direct", "valence_top_at": "M", "conduction_bottom_at": "M", "least_direct_gap_eV": 3.36, "band_gap_with_spin_orbit_eV": 3.26}, "structure": {"cell": {"a": 7.396, "c": 4.604}, "sites": [["Cs", "2e", 0, 0.5, 0.5], ["Pd", "1a", 0, 0, 0], ["Cl", "4j", 0.2218, 0.2218, 0]], "relaxed_in": "r²SCAN+rVV10", "starting_structure": "a measured one from the Crystallography Open Database"}, "ground_state": {"method": "r²SCAN+rVV10", "program": "dft", "energy_above_hull_meV_per_atom": 8, "band_gap_eV": 1.97, "magnetic_order": "none"}, "notes_on_the_results": {"notes": ["The gap with spin–orbit coupling is HSE06's, less the 0.10 eV that the coupling takes from the gap in r²SCAN on this structure."]}, "run_times": {"this_property": ["HSE06 single point with band energies (7 atoms, 45 k-points, bands at 5 k-points): 14 s on 16 vCPUs (AMD EPYC).", "r²SCAN single point, 2 runs (7 atoms): 7 s (45 k-points) and 10 s (144 k-points) on 4 vCPUs (AMD EPYC).", "r²SCAN single point with band energies, 2 runs (7 atoms, 45 k-points): 7 s (bands at 3 k-points) and 10 s (bands at 33 k-points) on 4 vCPUs (AMD EPYC).", "r²SCAN+SOC single point with band energies (7 atoms, 45 k-points, with a search for the band edges over many further k-points): 10 s on 16 vCPUs (AMD EPYC).", "Together these used 8.7 vCPU-minutes.", "Of these, the runs added for a study of the band edges with spin–orbit coupling (methods run: r²SCAN, r²SCAN+SOC) used 4.9 vCPU-minutes.", "A calculation may also rest on runs that weren't added for it."]}}